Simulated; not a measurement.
{"formula": "Li5Ti2V5O12", "space_group": "P1", "property": "magnetic ground state among collinear orders", "method": {"name": "r²SCAN+U (U = 1.4 eV on Ti and 1 eV on V)", "program": "dft", "known_error": "On oxides and halides with a U in our tests, it told rightly whether a magnet has a net moment or is an antiferromagnet in 158 of 184, missed measured ordered moments by 0.3 μB on average, and gave an order to 10 of 11 that really have none. Its competing phases and elements may have used any of our builds. Put on one zero, their energies agreed within 0.13 meV per atom in nine of ten, but about one magnetic run in fifty ended in another state."}, "notes": ["The moments are spins alone, and a site's is that within a sphere whose radius is about 0.4 of its atom's shortest bond.", "A label such as V5 counts that element's sites, in the structure's order.", "In our tests on oxides, the gap in r²SCAN with a U missed measured ones by 0.5 eV on average, and was about as often too wide as too narrow.", "With a U, an order of the d orbitals can distort a crystal far more than it really does."], "caution": "Some of these results are doubtful; see the notes after them.", "structure": {"cell": {"a": 5.07, "b": 5.115, "c": 9.84, "alpha": 84.71, "beta": 78.65, "gamma": 60.68}, "sites": [["Li", "1a", 0, 0, 0], ["Li", "1a", 0.0926, 0.3151, 0.7564], ["Li", "1a", 0.3273, 0.3178, 0.9998], ["Li", "1a", 0.4846, 0.0127, 0.5169], ["Li", "1a", 0.8251, 0.3403, 0.514], ["Ti", "1a", 0.4161, 0.6534, 0.7613], ["Ti", "1a", 0.9077, 0.6665, 0.256], ["V", "1a", 0.1515, 0.6692, 0.5149], ["V", "1a", 0.2388, 0.0038, 0.2623], ["V", "1a", 0.5791, 0.3244, 0.2553], ["V", "1a", 0.6715, 0.6537, 0.9995], ["V", "1a", 0.7544, 0.9934, 0.7539], ["O", "1a", 0.0535, 0.6641, 0.8748], ["O", "1a", 0.1399, 0.9761, 0.6384], ["O", "1a", 0.1808, 0.3548, 0.3823], ["O", "1a", 0.276, 0.6671, 0.1386], ["O", "1a", 0.3833, 0.9779, 0.8741], ["O", "1a", 0.4578, 0.3477, 0.6376], ["O", "1a", 0.5402, 0.6606, 0.3785], ["O", "1a", 0.6363, 0.9757, 0.1343], ["O", "1a", 0.6924, 0.3318, 0.8743], ["O", "1a", 0.7778, 0.6673, 0.6408], ["O", "1a", 0.8607, 0.9809, 0.3807], ["O", "1a", 0.9589, 0.3432, 0.1355]], "relaxed_in": "r²SCAN+U (U = 1.4 eV on Ti and 1 eV on V)", "starting_structure": "a calculated one from the Materials Project"}, "values": {"magnetic_order": "ferrimagnetic", "kind_of_order_is_decided_in_this_method": true, "net_moment_μB_per_formula_unit": 2.0, "magnetisation_T": 0.11, "site_moments_μB": {"V5": 1.71, "V2": -2.01, "V3": 1.99, "V1": 1.88, "V4": -2.05, "O6": 0.04}, "list_of_orders": [{"order": "the ground state's order (spins opposed in half of the V–V pairs at 2.91 Å, all at 2.94 Å, half at 4.18 Å, half at 4.26 Å, none at 5.08 Å, all at 5.12 Å and 23% at 5.16 Å)", "energy_meV_per_magnetic_atom": -149}, {"order": "spins opposed in half of the V–V pairs at 2.91 Å, all at 2.94 Å, half at 4.18 Å, half at 4.26 Å, none at 5.08 Å, none at 5.12 Å and 32% at 5.16 Å", "energy_meV_per_magnetic_atom": -147}, {"order": "spins opposed in none of the V–V pairs at 2.91 Å, all at 2.94 Å, all at 4.18 Å, none at 4.26 Å, none at 5.08 Å, all at 5.12 Å and 7/11 at 5.16 Å", "energy_meV_per_magnetic_atom": -135}, {"order": "spins opposed in all of the V–V pairs at 2.91 Å, all at 2.94 Å, all at 4.18 Å, half at 4.26 Å, none at 5.08 Å, all at 5.12 Å and 3/11 at 5.16 Å", "energy_meV_per_magnetic_atom": -131}, {"order": "spins opposed in all of the V–V pairs at 2.91 Å, none at 2.94 Å, all at 4.18 Å, all at 4.26 Å, none at 5.08 Å, none at 5.12 Å and 5/11 at 5.16 Å", "energy_meV_per_magnetic_atom": -108}, {"order": "parallel spins", "energy_meV_per_magnetic_atom": 0}]}, "ground_state": {"method": "r²SCAN+U", "program": "dft", "energy_above_hull_meV_per_atom": 3}, "notes_on_the_results": {"notes": ["By their coarse meshes of k-points, the list's energies can be several meV off.", "The crystal's relaxation began in space group C2 with 24 atoms in the primitive cell, and didn't keep that symmetry.", "Spins are parallel out to 2.81 Å, and opposed in all of the V2–V3 pairs at 2.89 Å and in all at 2.93 Å. The pairs that O bridges at over 140° are V–O–V at 4.14 Å (175°) and 4.20 Å (174°), all opposed; and V–O–V at 4.23 Å (174 to 175°), 1/4 opposed.", "This is the lowest state found from 23 collinear starts. The list's distances and energies, per V, are from rougher runs with fewer k-points, on the structure to which parallel spins first relaxed. With the two compared states relaxed and with the full k-points, this state lies 166 meV per V below parallel spins. The list leaves out further states, from −131 up. In the list, the state at −108 is a metal.", "Parallel spins gain 11.5 meV per V by a distortion that changes the crystal's symmetry, to which an opposed order led, and the comparison allows for that.", "The electrons with a U may settle in several states, and this is the lowest that a search found in this cell. The orbitals with a U have less symmetry than the starting structure, and the atoms were free to follow."]}}